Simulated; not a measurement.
{"series": "Mg through openings in monolayer 1T-ZrS₂", "what_changes": "the opening", "about": "These values are gathered from the members' own records, and the series may have further members that aren't given here. A pair of members is compared in the methods that have both. The methods disagree on it if two put it in opposite orders, each by more than any stated margin, and it's otherwise too close to tell if one is within that margin. Signs are counted likewise. A percentage is null where the mean size is within the margin. Agreement between methods doesn't show that they're right.", "quantities": [{"quantity": "the barrier for one neutral atom to pass through, from where it lands on the upper face (0 where it falls into the opening; a low one can hide a deep trap, as it leaves out the energy to get away), in eV", "methods_and_checks": ["Plane-wave PAW DFT in our DFT code, on a neutral, free-standing sheet. r²SCAN+rVV10 (in TaS₂ and NbS₂, rev-vdW-DF2) relaxed the minima and paths, which the learned potential PET-MAD-S 1.6 proposed, and the other functionals are single points at its structures. The barriers are unchecked, as we found no measured one for a metal's passage through a known opening. Against related measurements, mostly on supported sheets or bulk crystals, r²SCAN+rVV10 missed two of our marks. Taking a top under the free atom's energy plus 0.3 eV as passable, it gave 4 of 5 reported outcomes (3 of them inferred with DFT's help), but not the only one that was blocked, Au at bilayer silica. For K on graphene it gave a binding 46% (0.46 eV) stronger, and a height just over 7% lower, than those on graphite, against marks of 25% and 7%. It met our marks on 6 bond lengths in graphene's holes (1.2% off on average; 4 are EXAFS fits of N-doped carbon powders) and on adatoms' sites and magnetism (5 of 6 right, but not Co's site). The search can miss a lower path or minimum. A second one, with other random starts and twice the effort, moved 5 of 58 random cases' barriers by over 0.1 eV: one down by 0.4 eV (53%), and four up by 8 to 14%. Another learned potential led DFT to a barrier over 0.1 eV lower in 2 of 27 (by 4 to 5%), and to such a deeper minimum in 1 of 28 (by 7% of its binding). Cells about twice as large moved 10 barriers by 0.05 eV on average (1.5% of their mean, but 45% of the smallest), and their binding energies by up to 7%, though the cases that depend most on the k-mesh weren't among them. In 4 cases VASP, on the same structures, differed by up to 0.02 eV in the barrier (at most 8%) and up to 0.13 eV in the binding energy (29% of that one)."], "members": [{"member": "no defect", "note": "The finer k-mesh moved r²SCAN+rVV10's binding energy from 2.25 to 2.00 eV, so it probably depends on the cell's size too. On that mesh the guest leaves a band partly filled, which at this coverage costs an energy that a lone atom wouldn't pay. The finer k-mesh moved r²SCAN+rVV10's barrier from 3.38 to 3.71 eV, so it probably depends on the cell's size too. On that mesh the guest leaves a band partly filled, which at this coverage costs an energy that a lone atom wouldn't pay.", "r²SCAN+rVV10": 3.71, "HSE06+rVV10": 3.58, "rev-vdW-DF2": 3.37, "RPBE": 3.13}, {"member": "one S vacancy in the upper face", "r²SCAN+rVV10": 2.26, "HSE06+rVV10": 2.2, "rev-vdW-DF2": 2.05, "RPBE": 2.1}, {"member": "two S vacancies, one in each face and as close as they can be", "r²SCAN+rVV10": 1.58, "HSE06+rVV10": 1.37, "rev-vdW-DF2": 1.39, "RPBE": 1.54}], "agreement": {"margin": 0.1, "all methods": {"on_each_member's_sign": {"agree": 3, "disagree": 0}, "on_each_pair's_order": {"agree": 3, "disagree": 0}}, "HSE06+rVV10 against r²SCAN+rVV10": {"on_each_member's_sign": {"agree": 3, "disagree": 0}, "on_each_pair's_order": {"agree": 3, "disagree": 0}, "mean_difference": -0.133, "mean_absolute_difference_as_percent_of_the_mean_size": 5.3, "mean_absolute_difference_in_changes_between_members_as_percent_of_their_mean_size": 7.0}, "rev-vdW-DF2 against r²SCAN+rVV10": {"on_each_member's_sign": {"agree": 3, "disagree": 0}, "on_each_pair's_order": {"agree": 3, "disagree": 0}, "mean_difference": -0.247, "mean_absolute_difference_as_percent_of_the_mean_size": 9.8, "mean_absolute_difference_in_changes_between_members_as_percent_of_their_mean_size": 7.0}, "RPBE against r²SCAN+rVV10": {"on_each_member's_sign": {"agree": 3, "disagree": 0}, "on_each_pair's_order": {"agree": 3, "disagree": 0}, "mean_difference": -0.26, "mean_absolute_difference_as_percent_of_the_mean_size": 10.3, "mean_absolute_difference_in_changes_between_members_as_percent_of_their_mean_size": 25.4}}}, {"quantity": "the atom's binding energy in the deepest minimum that was found at the opening with the sheet's atoms in their places, from the free atom (positive where it binds), in eV", "methods_and_checks": ["Plane-wave PAW DFT in our DFT code, on a neutral, free-standing sheet. r²SCAN+rVV10 (in TaS₂ and NbS₂, rev-vdW-DF2) relaxed the minima and paths, which the learned potential PET-MAD-S 1.6 proposed, and the other functionals are single points at its structures. The barriers are unchecked, as we found no measured one for a metal's passage through a known opening. Against related measurements, mostly on supported sheets or bulk crystals, r²SCAN+rVV10 missed two of our marks. Taking a top under the free atom's energy plus 0.3 eV as passable, it gave 4 of 5 reported outcomes (3 of them inferred with DFT's help), but not the only one that was blocked, Au at bilayer silica. For K on graphene it gave a binding 46% (0.46 eV) stronger, and a height just over 7% lower, than those on graphite, against marks of 25% and 7%. It met our marks on 6 bond lengths in graphene's holes (1.2% off on average; 4 are EXAFS fits of N-doped carbon powders) and on adatoms' sites and magnetism (5 of 6 right, but not Co's site). The search can miss a lower path or minimum. A second one, with other random starts and twice the effort, moved 5 of 58 random cases' barriers by over 0.1 eV: one down by 0.4 eV (53%), and four up by 8 to 14%. Another learned potential led DFT to a barrier over 0.1 eV lower in 2 of 27 (by 4 to 5%), and to such a deeper minimum in 1 of 28 (by 7% of its binding). Cells about twice as large moved 10 barriers by 0.05 eV on average (1.5% of their mean, but 45% of the smallest), and their binding energies by up to 7%, though the cases that depend most on the k-mesh weren't among them. In 4 cases VASP, on the same structures, differed by up to 0.02 eV in the barrier (at most 8%) and up to 0.13 eV in the binding energy (29% of that one)."], "members": [{"member": "no defect", "note": "The finer k-mesh moved r²SCAN+rVV10's binding energy from 2.25 to 2.00 eV, so it probably depends on the cell's size too. On that mesh the guest leaves a band partly filled, which at this coverage costs an energy that a lone atom wouldn't pay. The finer k-mesh moved r²SCAN+rVV10's barrier from 3.38 to 3.71 eV, so it probably depends on the cell's size too. On that mesh the guest leaves a band partly filled, which at this coverage costs an energy that a lone atom wouldn't pay.", "r²SCAN+rVV10": 2.0, "HSE06+rVV10": 1.65, "rev-vdW-DF2": 1.72, "RPBE": 1.46}, {"member": "one S vacancy in the upper face", "note": "In r²SCAN+rVV10 a minimum away from the opening lies 0.15 eV deeper.", "r²SCAN+rVV10": 1.81, "HSE06+rVV10": 1.72, "rev-vdW-DF2": 1.45, "RPBE": 1.15}, {"member": "two S vacancies, one in each face and as close as they can be", "r²SCAN+rVV10": 1.75, "HSE06+rVV10": 1.62, "rev-vdW-DF2": 1.51, "RPBE": 1.21}], "agreement": {"margin": 0.1, "all methods": {"on_each_member's_sign": {"agree": 3, "disagree": 0}, "on_each_pair's_order": {"agree": 0, "disagree": 0, "too_close_to_tell": 3}}, "HSE06+rVV10 against r²SCAN+rVV10": {"on_each_member's_sign": {"agree": 3, "disagree": 0}, "on_each_pair's_order": {"agree": 0, "disagree": 0, "too_close_to_tell": 3}, "mean_difference": -0.19, "mean_absolute_difference_as_percent_of_the_mean_size": 10.3, "mean_absolute_difference_in_changes_between_members_as_percent_of_their_mean_size": 104.0}, "rev-vdW-DF2 against r²SCAN+rVV10": {"on_each_member's_sign": {"agree": 3, "disagree": 0}, "on_each_pair's_order": {"agree": 2, "disagree": 0, "too_close_to_tell": 1}, "mean_difference": -0.293, "mean_absolute_difference_as_percent_of_the_mean_size": 15.8, "mean_absolute_difference_in_changes_between_members_as_percent_of_their_mean_size": 48.0}, "RPBE against r²SCAN+rVV10": {"on_each_member's_sign": {"agree": 3, "disagree": 0}, "on_each_pair's_order": {"agree": 2, "disagree": 0, "too_close_to_tell": 1}, "mean_difference": -0.58, "mean_absolute_difference_as_percent_of_the_mean_size": 31.3, "mean_absolute_difference_in_changes_between_members_as_percent_of_their_mean_size": 48.0}}}]}